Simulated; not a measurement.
{"title": "Ligand's removal by a hydrogen atom, on α-cristobalite SiO₂(101) with 4.9 single silanols per nm²: first GeMe₄ binds at O–H and loses Me as CH₄; and in this step an H atom takes the grafted group's Me, as CH₄", "sort": "ligand's removal by a hydrogen atom", "process": "Steps of this sort occur in a plasma's half-cycle of atomic layer deposition. These molecules and this surface are one of many combinations that were calculated for comparison, and need not be a working process.", "equation": "O–GeMe₃* + H → O–GeMe₂* + CH₄", "notation": "A star marks what is bound to the surface. The atoms before a grafted atom count the surface's hydrogens that its ligands have taken, and it may be bonded to more. Me is methyl.", "surface": "α-cristobalite SiO₂(101) with 4.9 single silanols per nm², carrying the product of O–H* + GeMe₄ → O–GeMe₃* + CH₄. Its Ge atom is bonded to one O of the face's own", "molecules": ["GeMe₄, tetramethylgermane", "H, hydrogen atom", "CH₄, methane"], "series": [{"series": "on α-cristobalite SiO₂(101) with 4.9 single silanols per nm²: first MMe₄ binds at O–H and loses Me as CH₄; and in this step an H atom takes the grafted group's Me, as CH₄", "what_changes": "the central atom M", "here": "Ge"}, {"series": "on α-cristobalite SiO₂(101) with 4.9 single silanols per nm²: first GeL₄ binds at O–H and loses L as HL; and in this step an H atom takes the grafted group's L, as HL", "what_changes": "the ligand L", "here": "Me"}], "method": {"slab": "The slab was cut from the bulk crystal, with two sheets of tetrahedra. Its lowest layers are held at the bulk's places, and their cut bonds are capped with H. Its top was annealed with the learned potential PET-MAD-S 1.6, and r²SCAN+rVV10 then chose among several forms. The cell has r²SCAN+rVV10's own lattice constants. For this record DFT relaxed all but the 40 held atoms of the slab's 124 (GeSi₃₂C₃H₂₄O₆₄), in a periodic cell of 12.86 by 12.86 Å at 99° (1.63 nm²) that is 27.5 Å high. Any DFT that went into making the slab beforehand, as for its lattice constants, was done in our DFT code, another plane-wave PAW code.", "dft": "Plane-wave PAW DFT in VASP 6.6.1, with a cutoff of 500 eV, the Γ point alone, Gaussian smearing of 0.01 eV and a dipole correction. Each gas is one molecule in a box, at the same cutoff. The PAW datasets are VASP's C_GW_new, Ge_d, H_GW, O_GW_new and Si, whose projectors are applied in real space on slabs. Structures were converged on r²SCAN+rVV10's own forces, to 0.03 eV/Å unless a doubt says otherwise, by our optimiser, in which a learned potential only chooses the next point. Each energy is then a single point from a fresh start, with its total moment held at a whole number. Where a closed shell on a slab had orbitals that polarise easily, or a narrow gap, a start with opposed moments was tried too, and a triplet if that won, if the gap was narrow or, in r²SCAN+rVV10, if one atom had filled and empty levels close together. A molecule with a small gap was tried at other total moments. Other methods began from r²SCAN+rVV10's moments, and on a slab kept an open shell's total. The lowest state is given, and that search can miss a lower one. The values in HSE06-D3(BJ), rev-vdW-DF2 and RPBE are such single points on r²SCAN+rVV10's structures, and not those methods' own minima or saddles. RPBE has no dispersion term, so can put a state that dispersion binds, as it does a large adsorbed molecule, far too high. Short launches in RPBE start each run, seed its spins, and print the charges of r²SCAN+rVV10's orbitals, which they then hold still. Their energies and forces, of which VASP can warn, aren't used.", "search": "Paths were searched with the potential PET-MAD (PET-MAD-S 1.6, learned from r²SCAN without spin), with D3(BJ) added. From 3 choices of reacting atoms it relaxed 223 poses with the bonds half made, tried to climb from 32 of them to saddles, and drove the bonds from 52 other starts, and found 11 paths, repeats included. One of the lowest paths was then tried in DFT. Each saddle has a negative curvature in DFT, and was followed down on both sides. A lower path, or another reaction altogether, may exist. Any barrier between the gas and the path's start wasn't searched for in DFT.", "clusters": "A value “on a cluster” is the slab's in HSE06-D3(BJ), plus the named method's less HSE06-D3(BJ)'s on C3H11GeO, which is cut from each structure around the reacting atoms, with H on its 1 cut bonds. A gas is its own cluster. Those runs are PySCF's, all-electron and scalar-relativistic (X2C), with density fitting and no counterpoise correction. The functionals are in x2c-TZVPPall with added diffuse functions, and the VV10 and rVV10 terms are evaluated on densities that were converged without them. CCSD(T) is on restricted Hartree–Fock orbitals in x2c-TZVPPall, with a frozen core, and without the empty natural orbitals that MP2 and HSE06 hardly fill. MP2 adds those orbitals and the step to x2c-QZVPPall with diffuse functions, without extrapolating. Whatever the cluster leaves out, such as most of a molecule's binding by dispersion, stays the hybrid's. As a test of the cut, the change from r²SCAN+rVV10 to HSE06-D3(BJ) in the barrier differs by 0.03 eV between cluster and slab, or 5% of that value. In six other cases, ωB97M-V's values on a cluster lay a mean 0.07 eV (6%) from its values on the whole slab in our DFT code, mostly binding more, and 0.19 eV (25%) for one adsorption.", "zero_point_terms": "They are harmonic, from the vibrations of 15 atoms at and around the reacting bonds, with all the others held. Each is for r²SCAN+rVV10's own states, and needn't suit a method whose value is between others. DFT's are from central differences of 0.03 Å, which soften the turning of an X–H, so that a free H₂'s or HF's reads up to about 200i cm⁻¹. "}, "known_errors": ["This sort of step hasn't been checked against measurements. Where 17 of our saddles' energies from the gas were set against experiments, mostly for small molecules on silicon and metals, r²SCAN+rVV10 was off by 0.38 eV on average (70% of their mean size), and too low in 16. On the same structures the error was 0.30 eV (55%) in rev-vdW-DF2, 0.28 eV (51%) in RPBE. These checks, and any counts of repeated searches, are from calculations in our DFT code, another code. On our DFT code's structures for 81 cases, VASP's barriers and energies differed from that code's by a mean 0.016 eV in r²SCAN+rVV10 (1.4% of their mean size), by 0.009 eV or less in HSE06-D3(BJ) and RPBE (under 1%), and by 0.031 eV in rev-vdW-DF2 (3%). In the 38 quickest of 64 cases that were repeated whole, r²SCAN+rVV10's values differed by a median 0.013 eV (1%). But three of those searches ended with another path or site, and had values up to fourfold, or 1.5 eV, apart.", "In 97 random steps of this kind, searched with one potential, a second search with twice the tries found a path more than 0.1 eV lower, or one with no barrier, in 16, where barriers averaged 0.9 eV. Three slower ones hadn't ended, and neither search can find a mechanism that wasn't among its routes.", "In our DFT code, a finer k-mesh moved barriers and reaction energies by under 0.01 eV on average (under 1%), and by 0.17 eV at most.", "Energies are electronic ones, extrapolated to no smearing, with no zero-point, thermal or entropy terms and no spin–orbit coupling. They hold for this slab and coverage, and the slab's size wasn't varied for this case."], "reacting_bonds": {"site_and_mechanism": "at the ligand's C", "bonds_to_form": ["H125–C113"], "bonds_to_break": ["Ge112–C113"]}, "outcome": "One saddle was found on the path.", "values": [{"quantity": "barrier", "definition": "The energy of the saddle less that of the adsorbed complex. The path itself starts 0.05 eV above the latter, and no barrier between those two was calculated.", "eV": {"r²SCAN+rVV10": 0.55, "CCSD(T) on a cluster": 0.87, "HSE06-D3(BJ)": 0.67, "rev-vdW-DF2": 0.39, "RPBE": 0.42, "ωB97M-V on a cluster": 0.83}, "agreement": "The slab's 3 methods with dispersion span 0.28 eV, or 51% of r²SCAN+rVV10's value.", "zero_point_term_to_add_eV": {"r²SCAN+rVV10": 0.05}}, {"quantity": "saddle's energy from the gas", "definition": "The energy of the saddle less that of the reactants apart. It's negative where the saddle lies below the gas's level.", "eV": {"r²SCAN+rVV10": 0.5, "CCSD(T) on a cluster": 0.87, "HSE06-D3(BJ)": 0.67, "rev-vdW-DF2": 0.36, "RPBE": 0.57, "ωB97M-V on a cluster": 0.85}, "agreement": "The slab's 3 methods with dispersion agree on the sign, and span 0.31 eV, or 62% of r²SCAN+rVV10's value. RPBE, without dispersion, has the same sign as r²SCAN+rVV10.", "zero_point_term_to_add_eV": {"r²SCAN+rVV10": 0.09}}, {"quantity": "reverse barrier", "definition": "The energy of the saddle less that of the path's end.", "eV": {"r²SCAN+rVV10": 1.83, "CCSD(T) on a cluster": 2.1, "HSE06-D3(BJ)": 1.94, "rev-vdW-DF2": 1.78, "RPBE": 1.9, "ωB97M-V on a cluster": 2.14}, "agreement": "The slab's 3 methods with dispersion span 0.16 eV, or 9% of r²SCAN+rVV10's value.", "zero_point_term_to_add_eV": {"r²SCAN+rVV10": -0.13}}, {"quantity": "largest rise", "definition": "Each method's own largest rise from one state to a later one, between the reactants and the products, among the states that it calculated. In r²SCAN+rVV10 it's from the adsorbed complex to the saddle.", "eV": {"r²SCAN+rVV10": 0.55, "CCSD(T) on a cluster": 0.87, "HSE06-D3(BJ)": 0.67, "rev-vdW-DF2": 0.39, "RPBE": 0.57, "ωB97M-V on a cluster": 0.85}, "agreement": "The slab's 3 methods with dispersion span 0.28 eV, or 51% of r²SCAN+rVV10's value.", "zero_point_term_to_add_eV": {"r²SCAN+rVV10": 0.05}}, {"quantity": "adsorption energy", "definition": "The energy of the adsorbed complex less that of the reactants apart. It's negative where the gas binds, before it reacts. Only places near the reacting sites were searched.", "eV": {"r²SCAN+rVV10": -0.06, "CCSD(T) on a cluster": 0.0, "HSE06-D3(BJ)": 0.0, "rev-vdW-DF2": -0.03, "RPBE": 0.15, "ωB97M-V on a cluster": 0.02}, "agreement": "The slab's 3 methods with dispersion span 0.06 eV. RPBE, without dispersion, has the opposite sign to r²SCAN+rVV10.", "zero_point_term_to_add_eV": {"r²SCAN+rVV10": 0.04}}, {"quantity": "reaction energy", "definition": "The energy of the products apart less that of the reactants apart. It's negative where the step releases energy. The surface after was relaxed from this path's end, and may not be in its lowest form.", "eV": {"r²SCAN+rVV10": -1.16, "CCSD(T) on a cluster": -1.04, "HSE06-D3(BJ)": -1.08, "rev-vdW-DF2": -1.28, "RPBE": -1.45, "ωB97M-V on a cluster": -1.11}, "agreement": "The slab's 3 methods with dispersion agree on the sign, and span 0.20 eV, or 17% of r²SCAN+rVV10's value. RPBE, without dispersion, has the same sign as r²SCAN+rVV10.", "zero_point_term_to_add_eV": {"r²SCAN+rVV10": 0.2}}, {"quantity": "reaction energy before anything leaves", "definition": "The energy of the path's end less that of the reactants apart.", "eV": {"r²SCAN+rVV10": -1.34, "CCSD(T) on a cluster": -1.22, "HSE06-D3(BJ)": -1.27, "rev-vdW-DF2": -1.43, "RPBE": -1.33, "ωB97M-V on a cluster": -1.29}, "agreement": "The slab's 3 methods with dispersion agree on the sign, and span 0.16 eV, or 12% of r²SCAN+rVV10's value. RPBE, without dispersion, has the same sign as r²SCAN+rVV10.", "zero_point_term_to_add_eV": {"r²SCAN+rVV10": 0.23}}, {"quantity": "desorption energy of what leaves", "definition": "The energy of the products apart less that of the path's end. It includes the surface's relaxation afterwards, and no barrier to it was searched for.", "eV": {"r²SCAN+rVV10": 0.17, "CCSD(T) on a cluster": 0.18, "HSE06-D3(BJ)": 0.19, "rev-vdW-DF2": 0.15, "RPBE": -0.12, "ωB97M-V on a cluster": 0.18}, "agreement": "The slab's 3 methods with dispersion agree on the sign, and span 0.04 eV, or 24% of r²SCAN+rVV10's value. RPBE, without dispersion, has the opposite sign to r²SCAN+rVV10.", "zero_point_term_to_add_eV": {"r²SCAN+rVV10": -0.03}}], "rate_constants": {"about": "log₁₀ of rates in s⁻¹ over one saddle at one site, by harmonic transition-state theory. Each takes its method's energies, and r²SCAN+rVV10's quantum vibrations of the atoms that the zero-point terms cover, with those under 50 cm⁻¹ raised to that. The spread is that of the methods with dispersion. It isn't the whole error, since tunnelling, other paths, anharmonic motion and the other atoms' entropy are left out. None is given where a barrier is too low for the theory, or from a molecule that the method binds by under 3kT. They haven't been checked against measurements, and aren't rates of growth or etching.", "tables": [{"of": "From the gas over the saddle. It's for a free site and an ideal gas at 1 Torr, and holds while adsorbed molecules mostly desorb again. None is given where they would mostly fill the site.", "rates": [{"celsius": 100, "log10_per_second": {"r²SCAN+rVV10": -2.6, "CCSD(T) on a cluster": -7.7, "HSE06-D3(BJ)": -4.9, "rev-vdW-DF2": -0.7, "RPBE": -3.6, "ωB97M-V on a cluster": -7.4}, "spread_in_decades": 7.0}, {"celsius": 200, "log10_per_second": {"r²SCAN+rVV10": -1.0, "CCSD(T) on a cluster": -5.0, "HSE06-D3(BJ)": -2.8, "rev-vdW-DF2": 0.5, "RPBE": -1.8, "ωB97M-V on a cluster": -4.8}, "spread_in_decades": 5.5}, {"celsius": 300, "log10_per_second": {"r²SCAN+rVV10": 0.0, "CCSD(T) on a cluster": -3.3, "HSE06-D3(BJ)": -1.5, "rev-vdW-DF2": 1.3, "RPBE": -0.6, "ωB97M-V on a cluster": -3.1}, "spread_in_decades": 4.6}, {"celsius": 400, "log10_per_second": {"r²SCAN+rVV10": 0.8, "CCSD(T) on a cluster": -2.1, "HSE06-D3(BJ)": -0.5, "rev-vdW-DF2": 1.8, "RPBE": 0.2, "ωB97M-V on a cluster": -1.9}, "spread_in_decades": 3.9}]}, {"of": "Backwards from the path's end over the saddle. The molecule can desorb instead, so this doesn't rank gases by how readily they react.", "rates": [{"celsius": 100, "log10_per_second": {"r²SCAN+rVV10": -11.8, "CCSD(T) on a cluster": -15.3, "HSE06-D3(BJ)": -13.2, "rev-vdW-DF2": -11.1, "RPBE": null, "ωB97M-V on a cluster": -15.9}, "spread_in_decades": 4.8}, {"celsius": 200, "log10_per_second": {"r²SCAN+rVV10": -7.0, "CCSD(T) on a cluster": -9.8, "HSE06-D3(BJ)": -8.1, "rev-vdW-DF2": null, "RPBE": null, "ωB97M-V on a cluster": -10.2}}, {"celsius": 300, "log10_per_second": {"r²SCAN+rVV10": null, "CCSD(T) on a cluster": -6.2, "HSE06-D3(BJ)": -4.8, "rev-vdW-DF2": null, "RPBE": null, "ωB97M-V on a cluster": -6.5}}]}]}, "notes": ["A separate search over sites and conformers found no product of this equation alone that lies more than 0.05 eV below this path's.", "HSE06-D3(BJ)'s exact exchange is on VASP's coarser grid (PRECFOCK = Fast). "], "states": {"about": "All of these are r²SCAN+rVV10's, unless a key names another method. An atom's number is its place in the cell, and a bonded neighbour is any atom within about 1.3 times the sum of the covalent radii, which at a saddle can be a mere contact. Energies count from the surface before the step, with any arriving gas far away. An imaginary wavenumber is from DFT's curvature along a direction that the optimiser's model gave, so its size is roughly a lower limit. An atom's moment is that within its Voronoi cell. A slab's gap and edges are those of the whole thin slab at its k-points, surface states and underside included, so they aren't the material's own. Where a molecule has no bound empty level, its LUMO is a state of its box. The dipole is the whole cell's, and is positive where its positive end is on top. Bader's charges are from VASP's smooth valence density, in basins that critic2 found, and in tests lay up to 0.23 e from those of our DFT code (about 6% of Si's, and 10% of H's). ", "in_order": [{"state": "the surface before the step", "is": "a minimum", "lengths_Å": {"Ge112–C113": 1.94}, "bonded_neighbours_Å": {"Ge112": "O98 1.83, C121 1.94, C113 1.94, C117 1.94", "C113": "H114 1.09, H115 1.09, H116 1.09, Ge112 1.94"}, "bader_charges_e": {"Ge112": 1.74, "C113": -0.38}, "gap_eV": {"r²SCAN+rVV10": 6.0, "HSE06-D3(BJ)": 6.81}, "band_edges_from_the_vacuum_eV": {"r²SCAN+rVV10": {"highest_filled": -7.25, "lowest_empty": -1.25}, "HSE06-D3(BJ)": {"highest_filled": -7.92, "lowest_empty": -1.11}}, "dipole_e_Å": 0.23}, {"state": "the arriving gas", "is": "an atom of H", "bonded_neighbours_Å": {"H125": "none"}, "bader_charges_e": {"H125": 0.0}, "moments_muB": {"molecule": 1.0, "H125": 1.0}}, {"state": "the adsorbed complex", "is": "a minimum off the path, the lowest that was found with the gas whole, which may lie at another site", "energy_eV": -0.06, "lengths_Å": {"H125–Si76": 3.14, "H125–H115": 2.47}, "bonded_neighbours_Å": {"Si76": "O65 1.61, O52 1.62, O70 1.62, O100 1.63", "H115": "C113 1.09", "H125": "none"}, "bader_charges_e": {"Si76": 3.24, "H115": -0.04, "H125": 0.01}, "moments_muB": {"cell": 1.0, "H125": 0.93}, "gap_eV": {"r²SCAN+rVV10": 4.35, "HSE06-D3(BJ)": 6.16}, "dipole_e_Å": 0.31}, {"state": "the path's start", "is": "a minimum", "energy_eV": 0.0, "lengths_Å": {"H125–C113": 2.87, "Ge112–C113": 1.95}}, {"state": "the saddle", "is": "a saddle", "energy_eV": 0.5, "lengths_Å": {"H125–C113": 1.5, "Ge112–C113": 2.21}, "angles_deg": {"Ge112–C113–H125": 177}, "imaginary_wavenumber_per_cm": 996, "bonded_neighbours_Å": {"Ge112": "O98 1.82, C121 1.94, C117 1.95, C113 2.21", "C113": "H116 1.08, H115 1.09, H114 1.09, Ge112 2.21", "H125": "none"}, "bader_charges_e": {"Ge112": 1.55, "C113": -0.35, "H125": -0.1}, "moments_muB": {"cell": 1.0, "H125": 0.45, "Ge112": 0.23}, "gap_eV": {"r²SCAN+rVV10": 1.81, "HSE06-D3(BJ)": 2.24}, "dipole_e_Å": 0.34}, {"state": "the path's end", "is": "a minimum", "energy_eV": -1.34, "lengths_Å": {"H125–C113": 1.09, "Ge112–C113": 4.78}, "bonded_neighbours_Å": {"Ge112": "O98 1.83, C121 1.95, C117 1.96", "C113": "H116 1.09, H115 1.09, H125 1.09, H114 1.09", "H125": "C113 1.09"}, "bader_charges_e": {"Ge112": 1.29, "C113": 0.04, "H125": -0.07}, "moments_muB": {"cell": 1.0, "Ge112": 0.65}, "gap_eV": {"r²SCAN+rVV10": 1.94, "HSE06-D3(BJ)": 2.56}, "dipole_e_Å": 0.26}, {"state": "the surface after the step", "is": "a minimum", "bonded_neighbours_Å": {"Ge112": "O98 1.83, C121 1.96, C117 1.96"}, "bader_charges_e": {"Ge112": 1.29}, "moments_muB": {"cell": 1.0, "Ge112": 0.66}, "gap_eV": {"r²SCAN+rVV10": 1.96, "HSE06-D3(BJ)": 2.58}, "band_edges_from_the_vacuum_eV": {"r²SCAN+rVV10": {"highest_filled": -5.33, "lowest_empty": -3.37}, "HSE06-D3(BJ)": {"highest_filled": -5.72, "lowest_empty": -3.14}}, "dipole_e_Å": 0.15}, {"state": "the leaving gas", "is": "a molecule of CH₄", "lengths_Å": {"H125–C113": 1.09}, "bonded_neighbours_Å": {"C113": "H114 1.09, H115 1.09, H125 1.09, H116 1.09", "H125": "C113 1.09"}, "bader_charges_e": {"C113": 0.17, "H125": -0.06}, "homo_lumo_gap_eV": {"r²SCAN+rVV10": 9.68, "HSE06-D3(BJ)": 10.15}}]}, "structures": {"about": "Positions in Å of the reacting groups and the atoms that hold them, with the vacuum along +z. The slab is periodic in its plane, so two bonded atoms may be printed a cell apart. The minima and saddles are r²SCAN+rVV10's.", "the path's start": "O98 1.24 11.40 13.80; Ge112 0.68 10.88 15.46; C113 -0.84 12.04 15.83; H114 -0.57 13.08 15.63; H115 -1.68 11.74 15.19; H116 -1.14 11.94 16.87; C117 0.16 9.01 15.36; C121 2.20 11.23 16.59; H125 -3.27 13.51 16.27", "the saddle": "O98 1.29 11.37 13.81; Ge112 0.69 10.87 15.45; C113 -1.12 12.11 15.68; H114 -0.61 12.98 15.27; H115 -1.70 11.48 15.03; H116 -1.20 11.99 16.75; C117 0.26 8.97 15.39; C121 2.14 11.38 16.63; H125 -2.34 12.98 15.76", "the path's end": "O98 1.25 11.32 13.84; Ge112 0.85 10.69 15.51; C113 -3.79 11.84 15.36; H114 -2.72 11.82 15.14; H115 -4.36 12.05 14.46; H116 -4.08 10.85 15.74; C117 -0.37 9.17 15.29; C121 2.58 10.15 16.23; H125 -4.02 12.58 16.13"}, "run_times": ["search for the lowest product with the learned potential PET-MAD and D3(BJ), 2 runs (125 to 129 atoms): 440 to 484 s each on 16 vCPUs (Intel Xeon).", "first guesses at the step's saddles with the learned potential PET-MAD and D3(BJ) (129 atoms): 342 s on 16 vCPUs (Intel Xeon).", "relaxations with a learned potential, and not DFT (124 atoms): 46 s on one shared H100.", "checks of the proposed structures with the learned potential PET-MAD and D3(BJ) (129 atoms): 59 s on 8 vCPUs (AMD EPYC).", "search for the step's paths with the learned potential PET-MAD and D3(BJ) (125 atoms): 17,838 s on 16 vCPUs (AMD EPYC).", "single points of a molecule or a capped cluster in HSE06-D3(BJ), ωB97M-V, r²SCAN+rVV10, in a triple-zeta basis, in PySCF, 7 runs (1 to 16 atoms): 4 to 195 s each on 8 vCPUs (AMD EPYC, Intel Xeon).", "CCSD(T) of a molecule or a capped cluster in a triple-zeta basis, with MP2 in a quadruple-zeta one, in PySCF, 3 runs (1 to 15 atoms): 3 to 142 s each on 8 vCPUs (AMD EPYC, Intel Xeon).", "CCSD(T) of a molecule or a capped cluster in a triple-zeta basis, with MP2 in a quadruple-zeta one, in PySCF, 4 runs (11 to 16 atoms): 212 to 761 s each on 16 vCPUs (AMD EPYC)."]}